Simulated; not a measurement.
{"step": "Ru(acac)* + O* → Ru* + CH3C(O)2CHC(CH3)O*", "abbreviations": {"acac": "acetylacetonate, C5H7O2"}, "face": "Ru(10-11)", "about": "Part of a network of reactions for the thermal atomic layer deposition of Ru on itself. The slab was cut from the crystal at rev-vdW-DF2's lattice (a = 2.711, c = 4.276 Å), and is 6.5 Å thick, with its lowest 50% of atoms held. In rev-vdW-DF2 its surface energy is 10% above that of the lowest face that was tried, (0001). In rev-vdW-DF2's tests of this slab with Cl, CO and an adatom, a finer k-mesh than the energies' moved an energy of adsorption by up to 0.02 eV (1.0%), a wider cell (where the site was the same) by 0.008 eV (0.4%), and more held layers by 0.09 eV (4.8%), where the percentages are of those energies' mean size.", "method": "Plane-wave PAW DFT in our DFT code. rev-vdW-DF2 made the structures and vibrations, from starts that learned potentials proposed, and r²SCAN+rVV10, optB88-vdW and RPBE are single points on those structures. optB88-vdW is close kin to rev-vdW-DF2, so their agreement shows little, and RPBE has no dispersion, so it binds large fragments too weakly. A star marks what is adsorbed. Each fragment is alone in its cell on a clean face, where a film that grows is crowded and rough. Energies are electronic, with no zero-point energy unless they say so. The slab is Ru56, with its lowest 28 atoms held, in a cell of 0.93 nm² by 25 Å, with a dipole correction. Its k-mesh is 2×2 shifted for structures and 3×3 for energies, which are extrapolated from a Gaussian smearing of 0.2 eV. Each energy had a search for lower electronic states. rev-vdW-DF2's also tested for a magnet, and the other methods have spin only where it found one. Wavenumbers are with the slab held still, so by the reduced mass the stretch of a bond to one of its atoms is too low, by up to about half where that atom is much the lighter. Reactants and products are each at their lowest found, and apart, from runs that aren't among those timed here. Atoms count as bonded within 1.22 times the sum of their covalent radii plus 0.1 Å, and hollows of different stacking aren't told apart.", "search": "The learned potential PET-MAD began 64 scans, and refined the lowest. Another learned potential climbed from 32 copies of the lowest tops. DFT tried 2 of the lowest paths, and a lower one may exist. Moves between sites and conformers are taken to be faster than the step. One calculator jumped between all these structures, which is the likely cause of any warning on its trajectory's energy.", "known_errors": ["Against 15 barriers of small molecules on Ru, Rh, Ir and NiAl, derived from measurements (three are those of functionals that match molecular beams, one of them RPBE), the mean absolute error was 0.41 eV (46% of the mean size) in rev-vdW-DF2, 0.50 (55%) in r²SCAN+rVV10, 0.35 (39%) in optB88-vdW and 0.16 (18%) in RPBE. On average rev-vdW-DF2 put the 7 from the gas 0.56 eV (77%) too low, the 5 splittings on the surface 0.29 eV (31%) too low and the 3 recombinations 0.28 eV (22%) too high. In rev-vdW-DF2, 29 differences between them of over 0.2 eV (0.87 on average) were 58% off, and 86% had the right sign. So rev-vdW-DF2 missed our pass mark (0.2 eV and 25%, with differences under 50% off and 85% right in sign). RPBE met it. Trends between faces are barely tested. No measured case had a halogen, a precursor or a large ligand, or was on Mo or a silicide.", "In all 26 whole reactions that were checked against tabulated enthalpies (of metal halides, carbonyls and RuO₄), all four methods put the way from the gaseous precursor to the film too far uphill, by a mean 1.6 to 1.9 eV a molecule (47% to 57% of the mean size). Their spread doesn't show this error, and how it's shared among the steps is unknown.", "A random 162 steps were searched again on PET-MAD alone, about three times as hard and from another seed. In rev-vdW-DF2 its top was over 0.1 eV lower (about 14% of a typical barrier) in 24, and that much higher in 11. Only 10 of the lower ones were converged saddles that lead to the products, and those were at most 0.5 eV lower.", "As a test of the program alone, VASP made r²SCAN+rVV10 single points on the same structures for 1099 steps of smaller fragments without spin. Its barriers differed from our DFT code's by a mean 0.004 eV (0.6% of their mean size), and by at most 0.03."], "outcome": "The top is a saddle that was converged on DFT's forces, with a negative curvature along its mode. DFT relaxations from its two sides gave the structures before and after it. Those could stop at 0.05 eV/Å, so either may be a shelf and no true minimum. It's the highest point of a path of several stages, not all of which DFT followed. The saddle's mode hardly changes the reacting Ru–O or C–O distance, so it's mainly another motion, such as a turn, a slide or an approach to the slab.", "top_above_the_reactants_eV": {"rev-vdW-DF2": 2.01, "r²SCAN+rVV10": 2.1, "optB88-vdW": 1.95, "RPBE": 1.98, "range": "0.15 eV, 7% of their mean size (0.15 eV without RPBE)"}, "reaction_energy_eV": {"rev-vdW-DF2": 0.73, "r²SCAN+rVV10": 0.75, "optB88-vdW": 0.75, "RPBE": 0.82, "range": "0.09 eV, 12% of their mean size (0.02 eV without RPBE)", "signs": "agree"}, "rates": {"about": "By transition-state theory, at kT/h over the highest in free energy of the top and the two sides, with no tunnelling, diffusion or count of equivalent paths. Where two fragments meet, a constant is per site, and is to be multiplied by both coverages. The adsorbate's atoms vibrate harmonically on a rigid slab, with imaginary modes and those under 50 cm⁻¹ raised to that, which understates the entropy of what is loosely bound.", "°C": [200, 300, 400], "forward": {"rev-vdW-DF2_zero_point_change_to_the_top_eV": 0.02, "rev-vdW-DF2_prefactor_over_the_top_at_300_°C_per_s": "2.9e+12", "log10_rate_constant_per_s": {"rev-vdW-DF2": [-9.1, -5.3, -2.7], "r²SCAN+rVV10": [-10.1, -6.1, -3.4], "optB88-vdW": [-8.5, -4.8, -2.3], "RPBE": [-8.7, -5.0, -2.5], "range": [1.6, 1.3, 1.1], "range_without_RPBE": [1.6, 1.3, 1.1]}}, "backward": {"rev-vdW-DF2_zero_point_change_to_the_top_eV": -0.03, "rev-vdW-DF2_prefactor_over_the_top_at_300_°C_per_s": "3.8e+13", "log10_rate_constant_per_s": {"rev-vdW-DF2": [0.3, 2.6, 4.3], "r²SCAN+rVV10": [-0.5, 2.0, 3.7], "optB88-vdW": [1.1, 3.3, 4.9], "RPBE": [1.6, 3.7, 5.2], "range": [2.1, 1.7, 1.5], "range_without_RPBE": [1.6, 1.3, 1.2]}}}, "in_rev-vdW-DF2": {"apart": {"Ru(acac)*": "Ru to 4 Ru; C to 1 Ru (×2); O to 2 Ru", "O*": "O to 3 Ru", "Ru*": "Ru to 4 Ru", "CH3C(O)2CHC(CH3)O*": "C to 1 Ru (×2); O to 2 Ru (×3)"}, "along_the_path": {"before": {"eV_against_the_top_on_the_structures_mesh": -0.72, "parting_Ru1–O7_Å": 2.04, "forming_C10–O16_Å": 1.42, "bonded": "Ru to 4 Ru; C to 1 Ru; O to 1 Ru (×2)"}, "top": {"eV_against_the_top_on_the_structures_mesh": 0.0, "parting_Ru1–O7_Å": 2.89, "forming_C10–O16_Å": 1.43, "bonded": "Ru to 4 Ru; O to 1 Ru (×2); C to 1 Ru; O to 2 Ru"}, "after": {"eV_against_the_top_on_the_structures_mesh": -0.11, "parting_Ru1–O7_Å": 3.02, "forming_C10–O16_Å": 1.47, "bonded": "Ru to 4 Ru; O to 1 Ru; C to 1 Ru; O to 2 Ru (×2)"}}, "at_the_top": {"bonds_to_the_slab_Å": {"Ru1–Ru(s)": [2.45, 2.48, 2.5, 2.53], "O7–Ru(s)": [2.13], "C8–Ru(s)": [2.16], "O15–Ru(s)": [2.07, 2.34], "O16–Ru(s)": [2.05]}, "own_bonds_Å": {"C2–C6": 1.51, "C6–O7": 1.32, "C6–C8": 1.44, "C8–C10": 1.52, "C10–C11": 1.52, "C10–O15": 1.44, "C10–O16": 1.43}, "bader_charge_e": -1.4, "bader_charges_e": {"Ru1": 0.05, "C2": 0.01, "C6": 0.62, "O7": -1.09, "C8": -0.15, "C10": 0.91, "C11": 0.04, "O15": -0.96, "O16": -0.97}, "work_function_eV": {"clean": 5.2, "with_it": 4.36}, "d_band_centre_of_the_bonded_atoms_when_clean_eV": -1.38, "largest_move_of_a_slab_atom_Å": 0.14, "wavenumbers_cm-1": "67i 66 82 91 107 134 177 187 193 201 205 243 272 311 350 380 435 481 519 544 605 638 716 784 839 881 905 983 995 1034 1061 1136 1169 1309 1337 1339 1367 1406 1415 1420 1427 2910 2948 2979 3016 3022 3024 3031", "structure_Å": "Ru1 0.00 0.00 1.50; C2 4.97 1.05 2.89; H3 4.81 1.01 3.98; H4 5.29 0.06 2.55; H5 5.78 1.78 2.69; C6 3.66 1.47 2.26; O7 2.79 0.49 2.08; C8 3.41 2.88 2.14; H9 4.25 3.47 2.52; C10 2.11 3.66 2.28; C11 1.61 3.77 3.72; H12 0.71 4.39 3.74; H13 2.38 4.23 4.35; H14 1.37 2.77 4.10; O15 1.06 3.07 1.50; O16 2.36 4.98 1.79; Ru(s) 1.16 1.47 -0.21; Ru(s) 1.18 -1.34 -0.23; Ru(s) -1.46 1.43 0.06; Ru(s) -1.45 -1.38 0.08; Ru(s) 3.43 0.05 0.09; Ru(s) 3.55 2.74 -0.01; Ru(s) 1.15 4.09 -0.30; Ru(s) 3.40 5.43 0.09"}}, "run_times": ["a search for a fragment's poses with the learned potential PET-MAD (71 atoms): 695 s on 16 vCPUs (AMD EPYC).", "a search for a step's saddles with the learned potential PET-MAD (72 atoms): 2,624 s on 16 vCPUs (AMD EPYC).", "rev-vdW-DF2 search for a saddle and its ends in our DFT code, with the learned potential PET-MAD choosing the steps (72 atoms): 1,590 s on 16 vCPUs (Intel Xeon).", "rev-vdW-DF2 relaxation of a slab in our DFT code (56 atoms): 27 s on 16 vCPUs (AMD EPYC).", "rev-vdW-DF2 single point on a slab in our DFT code, with a search for lower electronic states, 3 runs (56 to 72 atoms): 19 to 386 s each on 16 vCPUs (AMD EPYC).", "r²SCAN+rVV10 single point on a slab in our DFT code, with a search for lower electronic states, 2 runs (56 to 72 atoms): 107 to 181 s each on 16 vCPUs (AMD EPYC).", "optB88-vdW single point on a slab in our DFT code, with a search for lower electronic states, 2 runs (56 to 72 atoms): 68 to 103 s each on 16 vCPUs (Intel Xeon).", "RPBE single point on a slab in our DFT code, with a search for lower electronic states, 2 runs (56 to 72 atoms): 29 to 47 s each on 16 vCPUs (AMD EPYC).", "searches for saddles and their ends with a learned potential, and not DFT (72 atoms): 22 s on one shared H100.", "rev-vdW-DF2 force constants of an adsorbate by finite differences in our DFT code, 3 runs (72 atoms): 378 to 858 s each on 16 vCPUs (AMD EPYC, Intel Xeon)."]}